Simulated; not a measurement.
{"formula": "CsZnAlAs2", "space_group": "Cmme", "property": "relaxed structure and formation energy", "method": {"name": "r²SCAN+rVV10", "program": "dft"}, "notes": ["A learned potential took the relaxation's first steps, and DFT finished it. No distortion of lower symmetry was looked for, except any that an order of spins or orbitals brings, so the crystal may be unstable against one.", "The hull is built from a list of measured and predicted phases of these elements, in the same method. Most of those were relaxed by a learned potential and then loosely by DFT, which in a few left the potential's cell as it was.", "The formation energy is relative to bcc Cs, hcp Zn, fcc Al and grey As.", "The gap in r²SCAN+rVV10 is typically 20 to 30% too narrow, by our tests."], "structure": {"cell": {"a": 6.164, "b": 14.785, "c": 6.17}, "sites": [["Cs", "4g", 0, 0.25, 0.2342], ["Zn", "4c", 0, 0, 0], ["Al", "4b", 0.25, 0, 0.5], ["As", "8m", 0, 0.1002, 0.7121]], "relaxed_in": "r²SCAN+rVV10", "before_relaxation": {"source": "a calculated one from the Alexandria database", "space_group": "Cmme", "cell": {"a": 6.285, "b": 15.177, "c": 6.271}, "sites": [["Cs", "4g", 0, 0.25, 0.2378], ["Zn", "4c", 0, 0, 0], ["Al", "4b", 0.25, 0, 0.5], ["As", "8m", 0, 0.0985, 0.7098]]}}, "values": {"formation_energy_eV_per_atom": -0.577, "energy_above_hull_meV_per_atom": 70, "cohesive_energy_eV_per_atom": 3.04, "band_gap_eV": 1.23, "gap_is_direct": false, "least_direct_gap_eV": 1.32, "density_g_per_cm3": 4.43, "volume_Å3_per_atom": 28.12, "magnetic_order": "none", "dimensions_of_bonding": 3, "is_polar": false, "nearest_neighbours_Å": {"Zn–As": 2.31, "Al–As": 2.51, "Cs–As": 3.69}, "neighbours": {"Cs": "8 As (2 at 3.69, 4 at 3.81 and 2 at 3.91 Å) [CsAs₈ cube]", "Zn": "2 As at 2.31 Å (180° apart)", "Al": "4 As at 2.51 Å and 2 Al at 3.08 Å [AlAs₄ tetrahedron, angles 104 to 117°]", "As": "1 Zn at 2.31 Å, 2 Al at 2.51 Å and 4 Cs (1 at 3.69, 2 at 3.81 and 1 at 3.91 Å)"}, "shortest_distances_of_other_pairs_Å": {"Zn–Zn": 3.08, "Zn–Al": 3.45, "Cs–Zn": 3.97}, "lowest_mixture_of_other_formulas": [{"formula": "CsZnAs", "space_group": "P-6m2", "share_of_atoms": 0.6, "formation_energy_eV_per_atom": -0.576, "structure_is_by_analogy": true}, {"formula": "AlAs", "space_group": "F-43m", "share_of_atoms": 0.4, "formation_energy_eV_per_atom": -0.608, "structure_is_from": "the Materials Project"}], "energy_above_that_mixture_meV_per_atom": 12}, "notes_on_the_results": {"notes": ["Through its 4 As, Al shares edges with 2 Al. That count leaves out Cs and Zn.", "The crystal lies 70 meV per atom above another structure of this formula, one from our own calculations in space group I-4m2. That structure has a formation energy of −0.647 eV per atom and 25.6 Å³ per atom, and is listed with 5 atoms in its primitive cell. On its own mesh of k-points, that structure's gap is 0.8 eV in r²SCAN+rVV10 (a full calculation, which looks between those k-points, may find it up to 1 eV narrower, or closed).", "No moments survive from a start with parallel spins.", "The band gap is indirect, from Γ to the zone-boundary point k = (0, 1, 0). The least direct gap lies at Γ. Here k is in the reciprocal axes of the conventional cell."], "on_the_method": {"known_error": "On compounds with a large volume per atom in our tests, it missed measured formation enthalpies by 0.06 eV per atom and volumes by 1.7% on average. Its competing phases and elements may have used any of our builds. Put on one zero, their energies agreed within 0.13 meV per atom in nine of ten, but about one magnetic run in fifty ended in another state."}}, "run_times": {"relaxation_and_ground_state": ["The learned potential PET-MAD, first guess at the structure, which DFT may not use (10 atoms): 11 s on 4 vCPUs (Intel Xeon).", "r²SCAN+rVV10 single point, 2 runs (10 atoms): 13 s (36 k-points, spin-polarised) and 14 s (144 k-points) on 4 vCPUs (AMD EPYC).", "r²SCAN+rVV10 relaxation (10 atoms, 36 k-points, 6 steps): 17 s on 4 vCPUs (AMD EPYC).", "r²SCAN+rVV10 single point with band energies (10 atoms, 36 k-points, bands at 63 k-points): 8 s on 16 vCPUs (AMD EPYC).", "r²SCAN+rVV10 single point with band energies, 5 runs (10 atoms, 36 k-points): from 8 s to 9 s (both of those: bands at 7 k-points) on 4 vCPUs, summing to 42 s.", "Together these used 8.6 vCPU-minutes."]}}